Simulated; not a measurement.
{"formula": "Cs2ZnRu(CN)6", "space_group": "Fm-3m", "property": "dielectric response", "method": {"name": "r²SCAN perturbation theory, at 0 K", "program": "dft"}, "notes": ["The indices and the reflectance, at normal incidence, hold well below the gap and above the vibrations, and the polarisability is by Clausius and Mossotti's relation.", "Tensors have x along a and y in the plane of a and b, and a Born tensor is that of the atom at its site's listed position, with a row for each direction of the field.", "The listed frequencies are harmonic, at Γ and transverse, with each degenerate set given once, and a negative one is imaginary. Stability away from Γ wasn't calculated.", "The remaining notes are on the crystal's structure and ground state.", "The gap in r²SCAN is typically 20 to 30% too narrow, by our tests."], "caution": "Some of these results are doubtful; see the notes after them.", "values": {"static_permittivity": null, "electronic_permittivity": 2.95, "ionic_permittivity": null, "refractive_index": 1.72, "principal_refractive_indices": [1.717, 1.717, 1.717], "birefringence": 0.0, "reflectance_below_the_gap": 0.07, "electronic_polarisability_Å3_per_formula_unit": 28.0, "static_permittivity_tensor": null, "electronic_permittivity_tensor": [[2.95, 0, 0], [0, 2.95, 0], [0, 0, 2.95]], "born_charges_e": [{"site": "Cs", "mean": 1.29}, {"site": "Zn", "mean": 3.1}, {"site": "Ru", "mean": -2.37}, {"site": "C", "mean": 0.82, "tensor": [[1.96, 0, 0], [0, 0.25, 0], [0, 0, 0.25]]}, {"site": "N", "mean": -1.37, "tensor": [[-2.5, 0, 0], [0, -0.8, 0], [0, 0, -0.8]]}], "infrared_active_frequencies_cm-1": [33, 155, 214, 427, 567, 2134], "permittivity_that_each_adds": null, "other_optical_frequencies_cm-1": [-33, 32, 151, 227, 332, 464, 480, 496, 532, 2146, 2211], "highest_polar_longitudinal_frequency_cm-1": 2154}, "structure": {"cell": {"a": 10.602}, "sites": [["Cs", "8c", 0.25, 0.25, 0.25], ["Zn", "4a", 0, 0, 0], ["Ru", "4b", 0.5, 0.5, 0.5], ["C", "24e", 0.3102, 0, 0], ["N", "24e", 0.2002, 0, 0]], "relaxed_in": "r²SCAN", "starting_structure": "a calculated one from the Materials Cloud three-dimensional crystals database, as copied in the data set Massive Atomic Diversity"}, "ground_state": {"method": "r²SCAN", "program": "dft", "energy_above_hull_meV_per_atom": 0, "magnetic_order": "none"}, "notes_on_the_results": {"notes": ["The static permittivity is too unsure to count as a result. It rests on a polar vibration so soft, at 33 cm⁻¹, that a small error in the forces would change it by more than a fifth. As calculated, the static permittivity would be 12.7.", "The lowest optical vibration's kinetic energy is 76% N and 24% C, and the highest one's 56% C and 44% N.", "The lowest vibration at Γ, at 33i cm⁻¹, is too near zero to tell whether the crystal would distort.", "The structure's symmetry forbids piezoelectricity."], "on_the_method": {"known_error": "In our tests against measurements, in r²SCAN, electronic permittivities under 5, in transition metals' compounds, were typically 10% off (4 crystals)."}}, "run_times": {"this_property": ["r²SCAN DFPT Γ-point phonons, permittivity and Born charges with their ground state (16 atoms, 3×3×3 k-mesh, further k-points of its own for the field's response): 14 s on 16 vCPUs (AMD EPYC)."]}}